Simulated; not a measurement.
{"formula": "Rh2TaGe", "space_group": "I4/mmm", "property": "Bader charges", "method": {"name": "r²SCAN, with Bader's analysis of the density", "program": "our DFT code", "known_error": "In our tests on over 100 crystals, our DFT code's and VASP's mean charges of an element differed by 0.01 e in the median, and by about 0.3 e at most, in perchlorates, where our DFT code's match a calculation with all the electrons."}, "notes": ["A Bader charge is not an oxidation state: in a salt it's usually smaller, and in an alloy it also counts how the atoms share the space.", "Our own script averages the atoms' charges, and gives any maximum of the density on a bond between two like atoms of a non-metal or metalloid to those atoms.", "Electrons between the atoms, as in an electride, count as an atom's unless the density has a maximum there.", "The values leave out spin–orbit coupling."], "values": {"mean_charges_e": {"Rh": -0.63, "Ta": 1.45, "Ge": -0.19}, "mean_basin_volumes_Å3": {"Rh": 15.8, "Ta": 12.7, "Ge": 14.4}}, "structure": {"cell": {"a": 3.911, "c": 7.69}, "sites": [["Rh", "4d", 0, 0.5, 0.25], ["Ta", "2a", 0, 0, 0], ["Ge", "2b", 0, 0, 0.5]], "relaxed_in": "r²SCAN", "starting_structure": "a calculated one from the Alexandria database"}, "ground_state": {"method": "r²SCAN", "program": "our DFT code", "energy_above_hull_meV_per_atom": 70, "magnetic_order": "none"}, "run_times": {"this_property": ["Our DFT code, r²SCAN single point with Bader charges (4 atoms, 3,456 k-points): 19 s on 4 vCPUs (AMD EPYC)."]}}